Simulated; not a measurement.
{"formula": "CaLa5", "space_group": "P-62m", "property": "electric field gradients and quadrupole couplings", "method": {"name": "r²SCAN", "program": "dft", "known_error": "In our tests on 74 crystals, none a known magnet or with a U, 83 quadrupole couplings lay typically 10% from the measured ones, but small ones can be far off, and in four salts with nearly degenerate d orbitals Fe's Mössbauer splittings were mostly 1.6 to 3 times too large."}, "notes": ["The gradients are for atoms at rest. Vzz is the tensor's principal value of largest size. A coupling is the size of eQVzz/h, for the isotope's tabulated quadrupole moment Q (Stone, IAEA, INDC(NDS)-0833, 2021). A site's number counts its element's sites in the structure's order."], "caution": "Some of these results are doubtful; see the notes after them.", "values": {"sites": {"Ca": {"Vzz_1e21_V_per_m2": 1.31, "asymmetry": 0.01, "isotope": "43Ca", "quadrupole_coupling_size_MHz": 1.29, "highest_NQR_line_MHz": 0.277}, "La1": {"Vzz_1e21_V_per_m2": 4.79, "asymmetry": 0.5, "Vzz_axis": "along c", "isotope": "139La", "quadrupole_coupling_size_MHz": 23.9, "highest_NQR_line_MHz": 4.98}, "La2": {"Vzz_1e21_V_per_m2": -2.79, "asymmetry": 0.8, "isotope": "139La", "quadrupole_coupling_size_MHz": 13.9, "highest_NQR_line_MHz": 2.78}}}, "structure": {"cell": {"a": 6.661, "c": 6.044}, "sites": [["Ca", "1a", 0, 0, 0], ["La", "2c", "1/3", "2/3", 0], ["La", "3g", 0.3452, 0, 0.5]], "relaxed_in": "r²SCAN", "starting_structure": "a calculated one from the Alexandria database"}, "ground_state": {"method": "r²SCAN", "program": "dft", "energy_above_hull_meV_per_atom": 48, "magnetic_order": "antiferromagnetic"}, "notes_on_the_results": {"notes": ["The run for the nuclei lost most of the crystal's weak moments, so its values aren't those of the magnetic state.", "At La2, a coarser mesh of k-points changes the gradient by 5%.", "At Ca, a coarser mesh of k-points may change the gradient by up to a quarter, or by 0.04 × 10²¹ V/m² where it is small.", "Where the asymmetry is near 1, Vzz's sign and axis say little.", "The remaining notes are on the crystal's structure and ground state.", "Another structure of this formula, one from Alexandria in space group P4/mmm, lies 26 meV per atom below the crystal.", "Only some starts reach its moments, and DFT often gives such a metal moments that the real one lacks, so this one's may not be real.", "In its magnetic order, a distortion strains the crystal by up to 0.3% and shifts atoms by up to 0.07 Å, which is averaged out in the structure that is given."]}, "run_times": {"this_property": ["r²SCAN single point with electric field gradients, 2 runs (12 atoms, spin-polarised): 4.3 min (180 k-points) and 13 min (500 k-points) on 16 vCPUs (Intel Xeon)."]}}